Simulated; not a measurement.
{"formula": "Rb2Np2O7", "space_group": "Imma", "property": "band gap", "method": {"name": "HSE06, without phonons or spin–orbit coupling", "program": "dft", "known_error": "We have no test on such magnets, and in our tests on four magnetic dioxides of actinides HSE06 missed the measured gap by 0.3 eV on average."}, "notes": ["The least direct gap is taken within one spin.", "Spin–orbit coupling, which is left out, splits a partly filled f shell, and may change this gap markedly.", "Coordinates of k are in the reciprocal axes of the conventional cell.", "The remaining notes are on the crystal's structure and ground state.", "A partly filled 5f shell has several states in r²SCAN, and a calculation can end in one that is up to 0.1 eV per atom above the lowest, with another gap and another ranking of the magnetic orders.", "The ground state's moments on neptunium are the spins alone, without the orbital moments that spin–orbit coupling brings. The real moments on neptunium, and their order, may be quite different, or they may vanish.", "r²SCAN puts the filled 5f levels of neptunium too high and the empty ones too low, so the real gap may be much wider than r²SCAN's, as it was by 1.5 to 2 eV in our tests of three dioxides.", "r²SCAN can choose the wrong magnetic order, or give one to a crystal that really has none."], "structure": {"cell": {"a": 8.122, "b": 11.177, "c": 8.392}, "sites": [["Rb", "4a", 0, 0, 0], ["Rb", "4c", 0.25, 0.25, 0.25], ["Np", "4b", 0, 0, 0.5], ["Np", "4d", 0.25, 0.25, 0.75], ["O", "4e", 0, 0.25, 0.831], ["O", "8h", 0, 0.0804, 0.3101], ["O", "16j", 0.1966, 0.1221, 0.5844]], "relaxed_in": "r²SCAN", "starting_structure": "a guess, made by putting other elements into another crystal's structure, and relaxing or resizing it with learned potentials"}, "values": {"band_gap_eV": 3.48, "gap_type": "indirect, but nearly direct", "valence_top_at": "Γ", "conduction_bottom_at": "zone-boundary point k = (0, 0.5, 0.5)", "least_direct_gap_eV": 3.51, "least_direct_gap_at": "Γ", "band_gap_with_spin_orbit_eV": null}, "ground_state": {"method": "r²SCAN", "program": "dft", "energy_above_hull_meV_per_atom": 0, "band_gap_eV": 1.49, "band_gap_with_spin_orbit_eV": 1.15, "magnetic_order": "ferrimagnetic"}, "notes_on_the_results": {"notes": ["Both edges belong to the spin of the negative moments.", "HSE06 with spin–orbit coupling isn't set up here for magnets. The change that the coupling makes in r²SCAN would leave a gap of 3.13 eV, but what it does to this partly filled shell there needn't hold in HSE06."]}, "run_times": {"this_property": ["HSE06 single point with band energies, 2 runs (22 atoms, 3×3×3 k-mesh, bands at 5 k-points, spin-polarised): 4.2 to 9.7 min each on 16 vCPUs.", "PBEsol+U single point, 2 runs (22 atoms, 2×2×2 k-mesh, spin-polarised): 35 to 39 s each on 4 vCPUs (Intel Xeon).", "PBEsol+U search for the lowest filling of the orbitals (22 atoms, 2×2×2 k-mesh, spin-polarised, light settings): 31 s on 4 vCPUs (Intel Xeon).", "Together these used 3.8 vCPU-hours."]}}